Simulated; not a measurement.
{"formula": "LiZnSb", "space_group": "P6_3mc", "property": "lattice thermal conductivity", "of": {"temperature_K": 600}, "method": {"name": "the phonons' Boltzmann equation with three-phonon, four-phonon and isotope scattering, and wave-like tunnelling between branches, on forces from r²SCAN", "program": "The DFT code, phono3py 4.13 and FourPhonon 1.3, with our own scripts for the force constants", "known_error": "In our tests near 300 K, some in PBEsol, crystals that were too anharmonic for this method or had imaginary modes came out at 0.3 to 4 times the measured value."}, "notes": ["The crystal is taken as perfectly ordered, and any mixing of its elements on one kind of site, as in a solid solution, would usually lower the conductivity, and greatly if their masses differ widely.", "Wavevectors q are in the reciprocal axes of the conventional cell.", "The values leave out spin–orbit coupling.", "The remaining notes are on the crystal's structure and ground state.", "With spin–orbit coupling a gap in r²SCAN is usually too narrow, so it needn't be nearer the real one than the gap without."], "caution": "Some of these results are doubtful; see the notes after them.", "values": {"conductivity_W_per_m_K": null}, "structure": {"cell": {"a": 4.42, "c": 7.171}, "sites": [["Li", "2a", 0, 0, 0], ["Zn", "2b", "1/3", "2/3", 0.167], ["Sb", "2b", "1/3", "2/3", 0.7844]], "relaxed_in": "r²SCAN", "starting_structure": "a calculated one from the Materials Project"}, "ground_state": {"method": "r²SCAN", "program": "dft", "energy_above_hull_meV_per_atom": 0, "magnetic_order": "none"}, "notes_on_the_results": {"notes": ["The conductivity isn't settled, since in displacements as large as thermal motion's at 600 K the cubic forces are 34.9% of the harmonic ones, and we trust force constants of the lattice at rest only up to 30%. The fitted force constants give no imaginary phonon.", "Its phonons' widths are on average 17.4% of their frequencies, counting none as over 100%, where we trust this perturbation theory only up to 8%. Without four-phonon scattering, whose calculated rates are unsure once they are so high, the mean width would be 8.3%. The solution itself came to 1.03 W/(m K), as a mean over directions. That and the figures below may be far off, and count as no values. In our tests, crystals that were too anharmonic mostly came out at 0.4 to 0.9 times their measured conductivities, but CuI at 4 times. The force constants were fitted to the forces in 124 randomly displaced supercells, with Born charges found by perturbation theory with r²SCAN.", "By direction, the solution came to 0.99 W/(m K) in the plane of a and b, and 1.13 along c.", "The heat capacity is 2.02 MJ/(m³ K). In displacements as large as classical thermal motion's, the cubic forces are 35% of the harmonic ones. The strongest bonds set that figure, which says little of a loosely held atom. Over all the modes, most of which carry little heat, the phonons' widths are on average 17.4% of their frequencies, and would be 8.3% without four-phonon scattering. Four-phonon collisions make 29% of the scattering of those that carry the heat.", "Half of the heat is carried by phonons below 46 cm⁻¹, and nine tenths below 99, in a spectrum that reaches 278. Half is carried by free paths of over 4.7 nm, in modes that hold 1.5% of the heat capacity. Half is carried by phonons that are faster than 2.2 km/s, and half by those that live longer than 2.0 ps. These medians follow whichever modes still carry the heat, so more scattering can raise them.", "By frequency, in steps of 20 cm⁻¹ from zero, the shares of the heat are 8, 34, 27, 15, 5, 3, 1 and 2%, with 3% above 160. By branch, counted from the lowest at each wavevector, the first 6 carry 28, 23, 27, 5, 8 and 3%, and the other 12 together 6%.", "These are the 8 modes with the largest shares of the heat on this mesh of 2,025 wavevectors, each with its number of equivalent wavevectors, its frequency, speed and lifetime, and their joint share: branch 3 at q = (1/15, 0, 0), ×6, 24 cm⁻¹, 4.1 km/s, 17 ps, 6.8%; branch 2 at q = (1/15, 0, 1/9), ×12, 20 cm⁻¹, 2.5 km/s, 16 ps, 4.1%; branch 3 at q = (1/15, 0, 1/9), ×12, 31 cm⁻¹, 3.9 km/s, 5.7 ps, 3.4%; branch 3 at q = (0, 0, 1/9), ×2, 22 cm⁻¹, 4.2 km/s, 21 ps, 2.8%; branch 2 at q = (1/15, 0, 0), ×6, 14 cm⁻¹, 2.3 km/s, 20 ps, 2.6%; branch 1 at q = (1/15, 0, 1/9), ×12, 16 cm⁻¹, 2.0 km/s, 12 ps, 2.1%; branch 1 at q = (1/15, 0, 0), ×6, 12 cm⁻¹, 1.9 km/s, 18 ps, 1.7%; branch 3 at q = (1/15, 1/15, 1/9), ×12, 44 cm⁻¹, 3.6 km/s, 3.8 ps, 1.6%. The modes nearest Γ also stand for the longer waves that the mesh misses, so their shares, and those of the lowest frequencies, depend on the mesh. The four-phonon rates are sampled at random, so the lifetime and share of a mode that is scattered mostly that way can be far off.", "It would be 36% higher without four-phonon scattering, the same with one isotope of each element, and the same by relaxation times, which treat every collision as resisting the flow. Tunnelling between modes gives 24% of it, or 0.24 W/(m K), which is left out of the shares of the heat above. Our own correction for the longest sound waves, which phono3py's mesh samples poorly, gives 8% of the conductivity. In grains of 100 nm, whose walls scatter every phonon, it is 0.93 W/(m K), or 90% as much. That includes 0.24 W/(m K) of tunnelling, which was calculated again with the walls' scattering added to the modes' widths. Of the heat in those grains, tunnelling aside, half is carried below 49 cm⁻¹ and nine tenths below 106, and the lowest three branches carry 74%. With tunnelling, the conductivity within such a grain is 0.89 W/(m K) along a, 0.89 along b and 1.01 along c. Tunnelling isn't calculated again for the mean values without four-phonon scattering and with one isotope of each element, but is held at 0.24 W/(m K).", "By the fitted force constants, the lowest optical mode at Γ is 65 cm⁻¹, moving the atoms mostly perpendicular to c, with 66% of its kinetic energy on Sb and 34% on Zn; and the lowest mode of the waves that double the cell, at M, is 17 cm⁻¹, moving the atoms mostly perpendicular to c, with 57% of its kinetic energy on Sb and 37% on Zn. Under 40 cm⁻¹ the fit can be off by tens of cm⁻¹, and can hide a weak instability. A mode can be low because its atoms are heavy, so these shares needn't show which atom is held most loosely.", "At 600 K its phonons are strongly damped. Heat then also shifts their frequencies, which is left out, and can change the value by a third or more.", "A separate calculation of its harmonic spectrum, by frozen waves, found no imaginary mode at its own wavevectors.", "The remaining notes are on the crystal's structure and ground state.", "Without spin–orbit coupling, a narrow gap in r²SCAN of a compound of Sb, Te, Hg or Tl can be too wide as well as too narrow."]}, "run_times": {"this_property": ["Drawing of randomly displaced supercells: 2 s on 4 vCPUs (AMD EPYC).", "r²SCAN single point, 127 runs: from 5 s (18 atoms, 16 k-points) to 60 s (30 atoms, 12 k-points) on 4 vCPUs, summing to 32 min.", "r²SCAN single point (30 atoms, 16 k-points): 7 s on 16 vCPUs (AMD EPYC 9R45).", "r²SCAN DFPT permittivity and Born charges with their ground state (6 atoms, 245 k-points, 1,764-point k-mesh for the density and further k-points of its own for the field's response): 3.4 min on 4 vCPUs (Intel Xeon 6975P-C).", "phono3py and FourPhonon, phonon Boltzmann transport with three-phonon scattering and randomly sampled four-phonon processes, after a fit of force constants to given forces (6 atoms, 2,025 three-phonon q-points): 3.1 min on 16 vCPUs (AMD EPYC).", "Together these used 3.3 vCPU-hours."]}}